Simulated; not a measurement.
{"formula": "Y4PTe2Se", "space_group": "P2/m", "property": "plasma frequency and Fermi velocity", "method": {"name": "r²SCAN+rVV10", "program": "The DFT code and BoltzTraP2 26.3.1", "known_error": "In our tests on 28 metals, its plasma frequencies missed the measured ones by 13% in the median and were mostly too high, most of all in the magnets Fe and FeSn, at 1.7 and 2.6 times the measured."}, "notes": ["BoltzTraP2 interpolated the bands from 732 irreducible k-points. The sums over the Fermi surface are at 300 K, without spin–orbit coupling. The plasma frequency is Drude's, unscreened. All electrons are taken to have one mean free path λ, which isn't calculated. Correlations that make electrons heavier are left out."], "structure": {"cell": {"a": 7.185, "b": 4.135, "c": 7.395, "beta": 108.77}, "sites": [["Y", "2m", 0.2483, 0, 0.7853], ["Y", "2n", 0.2253, 0.5, 0.2105], ["P", "1a", 0, 0, 0], ["Te", "1f", 0, 0.5, 0.5], ["Te", "1g", 0.5, 0, 0.5], ["Se", "1e", 0.5, 0.5, 0]], "relaxed_in": "r²SCAN+rVV10", "starting_structure": "a calculated one from the Alexandria database"}, "values": {"plasma_frequency_eV": 3.25, "rms_fermi_velocity_1e5_m_per_s": 5.39, "resistivity_times_mean_free_path_1e-16_ohm_m2": 26.5, "lowest_plasma_frequency_eV": 2.39, "highest_plasma_frequency_eV": 3.7, "resistivity_times_mean_free_path_along_best_axis_1e-16_ohm_m2": 20.7, "resistivity_times_mean_free_path_along_worst_axis_1e-16_ohm_m2": 45.2}, "ground_state": {"method": "r²SCAN+rVV10", "program": "dft", "energy_above_hull_meV_per_atom": 8, "magnetic_order": "none"}, "notes_on_the_results": {"notes": ["The plasma frequency is 3.70 eV along a, 3.49 along b and 2.39 normal to the ab plane, with a root mean square of 3.25. On their own k-mesh, these sums have 0.36 states per eV and atom at the Fermi level.", "The resistivity times λ is 20.7 × 10⁻¹⁶ Ω m² along a, 23.3 along b and 45.2 normal to the ab plane, with a harmonic mean of 26.5."]}, "run_times": {"this_property": ["r²SCAN+rVV10 single point with band energies, 5 runs (8 atoms, 240 k-points): from 9 s (bands at 110 k-points) to 21 s (bands at 732 k-points) on 16 vCPUs (AMD EPYC), summing to 69 s.", "BoltzTraP2, band interpolation and Boltzmann transport, 3 runs (8 atoms, 4 bands): from 3 s (110 irreducible k-points) to 5 s (732 irreducible k-points) on 4 vCPUs (AMD EPYC), summing to 11 s.", "Together these used 19 vCPU-minutes."]}}